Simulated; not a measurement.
{"formula": "Zr4TiZn", "space_group": "Cmmm", "property": "magnetic ground state among collinear orders", "method": {"name": "r²SCAN", "program": "dft", "known_error": "On metals with no moment on V to Ni or in an f shell in our tests, it told rightly whether a magnet has a net moment or is an antiferromagnet in 4 of 7, gave moments to 7 of 18 that have no magnetic order, and made weak magnets' moments several times too large. Its competing phases and elements may have used any of our builds. Put on one zero, their energies agreed within 0.13 meV per atom in nine of ten, but about one magnetic run in fifty ended in another state."}, "notes": ["The moments are spins alone, and a site's is that within a sphere whose radius is about 0.4 of its atom's shortest bond.", "A label such as Zr1 counts that element's sites, in the structure's order.", "The polarisation is averaged over about 0.1 eV.", "r²SCAN can give a metal moments that are too large, or that the real one lacks, and can choose the wrong order."], "caution": "Some of these results are doubtful; see the notes after them.", "values": {"magnetic_order": "ferromagnetic", "kind_of_order_is_decided_in_this_method": true, "net_moment_μB_per_formula_unit": 2.87, "magnetisation_T": 0.27, "site_moments_μB": {"Zr1": 0.13, "Zr2": 0.18, "Ti": 1.59, "Zn": -0.05}, "spin_polarisation_at_fermi_level_percent": 14, "list_of_orders": [{"order": "parallel spins", "energy_meV_per_magnetic_atom": 0}, {"order": "spins opposed in none of the Ti–Ti pairs at 4.67 Å and half at 6.23 Å", "energy_meV_per_magnetic_atom": 14.1}, {"order": "spins opposed in half of the Ti–Ti pairs at 4.67 Å and all at 6.23 Å", "energy_meV_per_magnetic_atom": 32}, {"order": "spins opposed in none of the Ti–Ti pairs at 4.67 Å and all at 6.23 Å", "energy_meV_per_magnetic_atom": 34}, {"order": "spins opposed in all of the Ti–Ti pairs at 4.67 Å and half at 6.23 Å", "energy_meV_per_magnetic_atom": 85}]}, "structure": {"cell": {"a": 4.668, "b": 11.551, "c": 4.665}, "sites": [["Zr", "4i", 0, 0.3399, 0], ["Zr", "4j", 0, 0.1575, 0.5], ["Ti", "2a", 0, 0, 0], ["Zn", "2c", 0.5, 0, 0.5]], "relaxed_in": "r²SCAN", "starting_structure": "a calculated one from the Alexandria database"}, "ground_state": {"method": "r²SCAN", "program": "dft", "energy_above_hull_meV_per_atom": 50}, "notes_on_the_results": {"notes": ["By their coarse meshes of k-points, the list's energies can be several meV off.", "This is the lowest state found from eight collinear starts. The list's distances and energies, per Ti, are from rougher runs with fewer k-points, on the structure relaxed from parallel spins. With the two compared states relaxed and with the full k-points, the best other state of short period (spins opposed in half of the pairs at 4.67 Å and all at 6.23 Å) lies 26 meV per Ti higher. An order that turns over less often, as with two layers up and two down, or unevenly, as with one spin in four, lies closer to parallel spins, at +13.8 meV per Ti with the full k-points, but isn't counted as the best other state. The list leaves out further states, from +38 up."]}}